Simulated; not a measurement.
{"formula": "BaPbOsO6", "space_group": "P312", "property": "refractive index and optical absorption", "method": {"name": "r²SCAN with spin–orbit coupling, by independent particles, with the shift that would give HSE06's gap without the coupling, and without excitons, local fields or phonons", "program": "dft", "known_error": "In our tests it missed 15 measured gaps of compounds of Tl, Pb or Bi by 0.4 eV on average, mostly too low, and eight refractive indices were 4% too high."}, "notes": ["Each transition is smeared by 0.1 eV, which limits how well an onset is placed.", "The onsets share the error of HSE06's gap. In our tests on 13 compounds of Ru, Rh or Os without moments, to which it gave under 2.3 eV, HSE06's gap was always wider than the measured one, by 0.35 eV on average.", "The remaining notes are on the crystal's structure and ground state.", "With spin–orbit coupling a gap in r²SCAN is usually too narrow, so it needn't be nearer the real one than the gap without."], "caution": "Some of these results are doubtful; see the notes after them.", "structure": {"cell": {"a": 5.695, "c": 5.438}, "sites": [["Ba", "1a", 0, 0, 0], ["Pb", "1d", "1/3", "2/3", 0.5], ["Os", "1f", "2/3", "1/3", 0.5], ["O", "6l", 0.4, 0.0603, 0.6963]], "relaxed_in": "r²SCAN", "starting_structure": "a calculated one from the Alexandria database"}, "values": {"refractive_index_at_long_wavelengths": 3.5, "electronic_permittivity": 13.0, "refractive_index_at_589_nm": 1.63, "refractive_index_at_589_nm_by_polarisation": {"across c": 1.15, "along c": 2.6}, "birefringence_at_long_wavelengths": 1.807, "birefringence_at_589_nm": 1.443, "abbe_number": null, "onset_of_direct_absorption_at_1_per_μm_eV": 1.13, "onset_above_band_gap_eV": 0.13, "onset_of_direct_absorption_at_10_per_μm_eV": 1.19, "direct_absorption_at_589_nm_per_μm": 59, "efficiency_of_an_ideal_solar_cell_0.5_μm_thick_by_direct_absorption_percent": 28.1}, "ground_state": {"method": "r²SCAN", "program": "dft", "energy_above_hull_meV_per_atom": 38, "magnetic_order": "none"}, "notes_on_the_results": {"notes": ["Every transition is moved up by 0.41 eV, which without the coupling would make the least direct gap 1.36 eV, as in HSE06. The coupling narrows r²SCAN's least direct gap by 0.23 eV, to 0.71 eV, which the shift makes 1.13 eV. It narrows r²SCAN's band gap by 0.18 eV, and the same change turns the 1.17 eV in HSE06 into 0.99 eV.", "The absorption at 589 nm is rough: near that height above the edge, a sum on this k-mesh without the coupling can give over three times the converged absorption.", "Some polarisation reaches 1 per μm at 1.13 eV, and at 1.29 eV all of them do, a spread of 0.16 eV. By axis, it is first reached at 1.13 eV across c and 1.29 eV along c.", "Up to 8 eV, the mean ε₂, smoothed by 0.1 eV, has peaks of 30 at 1.4 eV, 4.6 at 3.2 eV, 3.6 at 4.8 eV and 2.3 at 6.5 eV.", "Light of 589 nm lies above the direct gap, so the index there is the real part of a complex one, which we haven't tested and which can change fast with the wavelength. The mean index doesn't rise from 656 nm to 486, where it is 2.64 and 1.45, so it has no Abbe number.", "The mean indices, the absorption, its onsets and the efficiency are from n and k averaged over the three principal polarisations, whose permittivities are the eigenvalues of the complex tensor. The electronic permittivity is the mean of those eigenvalues in the static limit, and so needn't be the mean index squared. At 589 nm the three polarisations have indices of 1.15, 1.15 and 2.60, and coefficients 4πk/λ of 87, 87 and 0.90 per μm. Where the polarisations differ much, a real film or powder can be far from their mean, depending on its grains' size and orientation. For the first and second polarisations, ε₁ is negative, and a flat face would reflect 78% of the light, so the coefficient says how fast light dies away inside the crystal, and not how much of a beam is absorbed. Strong transitions at lower photon energies push at least one polarisation's ε₁ near or below zero there. Local fields and those transitions' lifetimes would move and weaken that resonance, so the values at this wavelength are only rough.", "Sunlight (AM1.5G) offers 48.7 mA/cm² above the band gap of 0.99 eV, of which a film 500 nm thick on a mirror, with no reflection at its front, absorbs 43.5 by direct transitions. With only the radiative loss of a perfect absorber with that gap, a film's efficiency would be 28.1%.", "Without the coupling, by the same functional and shift, absorption would reach 1 per μm at 1.36 eV, which is 0.19 eV above its band gap of 1.17 eV; the spread between polarisations would be 0.09 eV; the index at 589 nm would be 1.01; a film's efficiency would be 27.7%. There is absorption at 589 nm without the coupling too, but no mean is given, since a polarisation then has a negative ε₁.", "The coupling could be strong enough here to have inverted the bands, which this crystal's symmetry wouldn't show. If it has, this isn't an ordinary insulator's spectrum.", "The remaining notes are on the crystal's structure and ground state.", "At its size, the gap in r²SCAN is typically 20 to 40% too narrow, by our tests, and can be under half the real one."]}, "run_times": {"this_property": ["r²SCAN single point (9 atoms, 80 k-points): 8 s on 4 vCPUs (Intel Xeon).", "HSE06 single point with band energies (9 atoms, 5×5×5 k-mesh, bands at 9 k-points): 33 s on 16 vCPUs (Intel Xeon).", "HSE06 single point (9 atoms, 5×5×5 k-mesh): 21 s on 16 vCPUs (Intel Xeon).", "r²SCAN+SOC single point with band energies (9 atoms, 5×5×5 k-mesh, with a search for the band edges over many further k-points): 13 s on 16 vCPUs (Intel Xeon).", "r²SCAN+SOC ground state and band symmetries (9 atoms, 6×6×6 k-mesh): 33 s on 16 vCPUs (Intel Xeon).", "r²SCAN+SOC single point with independent-particle optics (9 atoms, 192 k-points, 12,288-point k-mesh for the optics, 160 bands): 9.6 min on 16 vCPUs (Intel Xeon).", "r²SCAN single point with independent-particle optics (9 atoms, 192 k-points, 12,288-point k-mesh for the optics, 80 bands): 2.0 min on 16 vCPUs (Intel Xeon).", "r²SCAN single point with independent-particle optics (9 atoms, 252 k-points, 80 bands, k·p interpolation between the k-points): 60 s on 4 vCPUs (Intel Xeon).", "Together these used 3.6 vCPU-hours."]}}